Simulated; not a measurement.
{"formula": "Na3P", "space_group": "P6_3/mmc", "property": "band gap", "method": {"name": "HSE06, without phonons or spin–orbit coupling, but for the values that name the coupling", "program": "dft", "known_error": "In our tests on 150 semiconductors to which it gave 1 to 4 eV, HSE06 missed the measured gap by 0.3 eV on average, and was up to about 1 eV too narrow in ionic ones."}, "structure": {"cell": {"a": 4.928, "c": 8.775}, "sites": [["Na", "2b", 0, 0, 0.25], ["Na", "4f", "1/3", "2/3", 0.5804], ["P", "2c", "1/3", "2/3", 0.25]], "relaxed_in": "r²SCAN", "starting_structure": "a measured one from the Crystallography Open Database"}, "values": {"band_gap_eV": 1.1, "gap_type": "direct", "valence_top_at": "Γ", "conduction_bottom_at": "Γ", "least_direct_gap_eV": 1.1, "band_gap_with_spin_orbit_eV": 1.09}, "ground_state": {"method": "r²SCAN", "program": "dft", "energy_above_hull_meV_per_atom": 0, "band_gap_eV": 0.98, "magnetic_order": "none"}, "notes_on_the_results": {"notes": ["The gap with spin–orbit coupling is HSE06's, less the 0.01 eV that the coupling takes from the gap in r²SCAN on this structure."]}, "run_times": {"this_property": ["HSE06 single point with band energies (8 atoms, 108 k-points, bands at 3 k-points): 21 s on 16 vCPUs (AMD EPYC).", "r²SCAN+SOC single point with band energies (8 atoms, 108 k-points, with a search for the band edges over many further k-points): 7 s on 16 vCPUs (AMD EPYC).", "Together these used 7.5 vCPU-minutes.", "Of these, the runs added for a study of the band edges with spin–orbit coupling (methods run: r²SCAN+SOC) used 1.9 vCPU-minutes.", "A calculation may also rest on runs that weren't added for it."]}}